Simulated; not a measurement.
{"formula": "Fe2Pt8Ga", "space_group": "C2/m", "property": "electric field gradients and quadrupole couplings", "method": {"name": "r²SCAN", "program": "dft", "known_error": "These runs use the DFT code's usual PAW data, as the ground state did."}, "notes": ["The gradients are for atoms at rest. Vzz is the tensor's principal value of largest size. A coupling is the size of eQVzz/h, for the isotope's tabulated quadrupole moment Q (Stone, IAEA, INDC(NDS)-0833, 2021). A site's number counts its element's sites in the structure's order.", "Spin–orbit coupling is left out, which can move the gradients at and beside Pt. In our tests it moved some heavy elements' by next to nothing, and Bi's in Bi₂Se₃ by over half.", "The gradients are those of the magnetic state, whose order, uneven filling of the orbitals or slight distortion can give a site a gradient or an asymmetry that the structure's symmetry forbids. Where it makes a site's atoms differ, the largest is given. An NQR line leaves out the hyperfine field of that order, which would split it.", "The remaining notes are on the crystal's structure and ground state.", "r²SCAN puts the magnetic metals Cr, Fe and Co too low in energy beside many of their compounds, so one that has been made can seem unstable, most of all where that element is among its competing phases.", "r²SCAN can give a metal moments that are too large, or that the real one lacks, and can choose the wrong order."], "caution": "Some of these results are doubtful; see the notes after them.", "values": {"sites": {"Fe": {"Vzz_1e21_V_per_m2": -1.34, "asymmetry": 0.22}, "Pt1": {"Vzz_1e21_V_per_m2": 4.38, "asymmetry": 0.66, "Vzz_axis": "at 47° to its shortest bond (to Fe)"}, "Pt2": {"Vzz_1e21_V_per_m2": -3.55, "asymmetry": 0.94, "Vzz_axis": "along b"}, "Pt3": {"Vzz_1e21_V_per_m2": -9.84, "asymmetry": 0.79, "Vzz_axis": "at 48° to its shortest bond (to Fe)"}, "Pt4": {"Vzz_1e21_V_per_m2": 8.05, "asymmetry": 1.0}, "Ga": {"Vzz_1e21_V_per_m2": -4.32, "asymmetry": 0.08, "isotope": "69Ga", "quadrupole_coupling_size_MHz": 17.9, "highest_NQR_line_MHz": 8.94}}}, "structure": {"cell": {"a": 13.838, "b": 3.969, "c": 6.134, "beta": 105.09}, "sites": [["Fe", "4i", 0.2764, 0, 0.352], ["Pt", "4i", 0.0978, 0, 0.4596], ["Pt", "4i", 0.1787, 0, 0.923], ["Pt", "4i", 0.3524, 0, 0.7922], ["Pt", "4i", 0.455, 0, 0.2676], ["Ga", "2a", 0, 0, 0]], "relaxed_in": "r²SCAN", "starting_structure": "a calculated one from the Alexandria database"}, "ground_state": {"method": "r²SCAN", "program": "dft", "energy_above_hull_meV_per_atom": 70, "magnetic_order": "ferromagnetic"}, "notes_on_the_results": {"notes": ["By Löwdin's projections in the DFT code, Pt1's d orbitals hold 9.03 electrons, and dxy + dx²−y² − (dxz + dyz)/2 − dz² is −0.05, with z along the axis of Vzz; Pt3's d orbitals hold 9.03 electrons, and dxy + dx²−y² − (dxz + dyz)/2 − dz² is +0.03, with z along the axis of Vzz; Pt4's d orbitals hold 9.04 electrons, and dxy + dx²−y² − (dxz + dyz)/2 − dz² is 0.00, with z along the axis of Vzz. These counts move charge from anions to cations, so they compare only between sites with like neighbours, and to about 0.03 electron. A positive imbalance makes Vzz more positive, but uneven p orbitals, which aren't counted, often outweigh it.", "The gradient at Pt1, Pt2, Pt3 and Pt4 is what is left of large parts that cancel.", "At Fe and Ga, a coarser mesh of k-points may change the gradient by up to a quarter, or by 0.04 × 10²¹ V/m² where it is small.", "We haven't compared a gradient at Pt1, Pt2, Pt3 and Pt4 with measurement, so the known error doesn't cover it.", "Where the asymmetry is near 1, Vzz's sign and axis say little."]}, "run_times": {"this_property": ["r²SCAN single point with electric field gradients (11 atoms, 1,280 k-points, spin-polarised): 4.8 min on 16 vCPUs (Intel Xeon).", "r²SCAN single point with electric field gradients on a coarser k-mesh as a check (11 atoms, 600 k-points, spin-polarised): 1.8 min on 16 vCPUs (Intel Xeon).", "r²SCAN single point (11 atoms, 640 k-points, spin-polarised): 88 s on 16 vCPUs (AMD EPYC).", "Together these used 2.1 vCPU-hours."]}}